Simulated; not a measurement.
{"formula": "U2Cm3O10", "space_group": "Cm", "property": "effective masses", "method": {"name": "r²SCAN+U without spin–orbit coupling or phonons, as the bare bands' conductivity masses, averaged over each edge's carriers at 300 K", "program": "The DFT code and BoltzTraP2 26.3.1", "known_error": "We have no test on magnets or on bands as narrow as its electrons', whose masses depend strongly on the functional and the U, and whose real carriers often hop as small polarons."}, "notes": ["A carrier's mass is the harmonic mean over directions.", "The distance to the next band is the least at one k-point, among the states within 0.1 eV of the edge.", "A density-of-states mass is that of one band with both spins which would hold as many carriers.", "The moments are held in their order, which a real crystal may have lost at 300 K. Another order, even of nearly the same energy, can halve or double a heavy mass.", "Values are capped at 50 mₑ. A heavier mass is only rough, and the interpolation's noise can make it far too light.", "These masses can depend strongly on the U, and with the same U two codes differed by a quarter in one of our tests. Real carriers in such a crystal may hop as small polarons, which are left out.", "In reality an actinide's 5f bands are much changed by spin–orbit coupling and by correlation, which are left out, so the figures for any edge that is made of them are only a rough guide.", "Coordinates of k are in the reciprocal axes of the conventional cell.", "The remaining notes are on the crystal's structure and ground state.", "Nearly all the compounds of Cm from which the hull is built are copies of like elements' compounds, so a missing competing phase is likelier than usual.", "The ground state's moments on uranium are the spins alone, without the orbital moments that spin–orbit coupling brings. The real moments on uranium, and their order, may be quite different, or they may vanish.", "The ground state's two gaps alone don't show whether spin–orbit coupling has inverted the bands.", "In our tests on UO₂, CeO₂ and CeF₃, the gap in r²SCAN+U was about 1 to 3 eV too narrow (against the measured gaps in Chen and Kaltsoyannis, J. Phys. Chem. C 126, 11426, 2022; Lukens et al., Chemical Science, 2023; and Itoh et al., Journal of Luminescence, 2009).", "With spin–orbit coupling a gap in r²SCAN+U is usually too narrow, unless the bands are inverted, so it needn't be nearer the real one than the gap without.", "r²SCAN+U can choose the wrong magnetic order, or give one to a crystal that really has none.", "With a U, an order of the f orbitals can distort a crystal far more than it really does."], "caution": "Some of these results are doubtful; see the notes after them.", "values": {"electron_mass_mₑ": 7.1, "electron_masses_by_direction_mₑ": {"at 3° from the normal to the ab plane": 4.6, "along b": 5.0, "at 3° from a": "over 50"}, "electron_density_of_states_mass_mₑ": 5.0, "effective_density_of_conduction_states_at_300_K_per_cm3": 2.8e+20, "conduction_bottom_at": "zone-boundary point k = (1, 0, 0)", "distance_to_the_next_conduction_band_of_its_spin_eV": 0.07, "distance_to_the_conduction_bottom_of_the_other_spin_eV": 0.12, "hole_mass_mₑ": 2.7, "hole_masses_by_direction_mₑ": {"along b": 1.9, "at 8° from the normal to the ab plane": 2.4, "at 8° from a": 6.3}, "hole_density_of_states_mass_mₑ": 1.7, "effective_density_of_valence_states_at_300_K_per_cm3": 5.8e+19, "valence_top_at": "zone-boundary point k = (1, 0, −0.5)", "distance_to_the_next_valence_band_of_its_spin_eV": 0.41, "distance_to_the_valence_top_of_the_other_spin_eV": 0.25}, "structure": {"cell": {"a": 11.938, "b": 5.44, "c": 8.465, "beta": 132.88}, "sites": [["U", "2a", 0, 0, 0], ["U", "2a", 0.3921, 0, 0.5904], ["Cm", "2a", 0.1946, 0, 0.7926], ["Cm", "2a", 0.5935, 0, 0.3911], ["Cm", "2a", 0.7958, 0, 0.1983], ["O", "4b", 0.0894, 0.2433, 0.9055], ["O", "4b", 0.1884, 0.2271, 0.2864], ["O", "4b", 0.3048, 0.2524, 0.6902], ["O", "4b", 0.4007, 0.2637, 0.0797], ["O", "4b", 0.488, 0.2409, 0.5047]], "relaxed_in": "r²SCAN+U (U = 1 eV on uranium)", "starting_structure": "a guess, made by putting other elements into another crystal's structure, with its cell estimated from like compounds, by learned potentials and a fit to DFT's volumes"}, "ground_state": {"method": "r²SCAN+U", "program": "dft", "energy_above_hull_meV_per_atom": 14, "magnetic_order": "ferrimagnetic", "kind_of_order_is_decided_in_this_method": false}, "notes_on_the_results": {"notes": ["Spin–orbit coupling, which is left out, takes much of r²SCAN+U's gap, so the real masses may be far from these, and even several times lighter.", "Electrons, whose edge lies at the zone-boundary point k = (1, 0, 0): 4.58 mₑ at 3° from the normal to the ab plane, 5.00 along b and 160 at 3° from a, with a harmonic mean of 7.06. Their density-of-states mass, that of one band with both spins which would hold as many carriers as all their valleys do, is 5.01 mₑ. At the edge's own wavevector, the next band of its spin lies 0.36 eV higher. Among the states within 0.1 eV of the edge, that vertical distance falls to about 0.07 eV. The other spin's edge lies about 0.12 eV higher.", "The gap of these bands, 0.84 eV, is well under HSE06's, 2.19, so their edges may be other states than the real ones, or have other shapes.", "The remaining notes are on the crystal's structure and ground state.", "The crystal's relaxation began in space group C2/m with 15 atoms in the primitive cell, and didn't keep that symmetry.", "The crystal lies 14 meV per atom above another structure of this formula, one built by analogy with a form of La₃U₂O₁₀, in space group P1.", "The magnetic order is undecided, since the lowest states are too close to rank with confidence."]}, "run_times": {"this_property": ["r²SCAN+U single point with band energies, 5 runs (15 atoms, 200 k-points, spin-polarised): from 50 s (bands at 78 k-points) to 4.7 min (bands at 320 k-points) on 16 vCPUs, summing to 16 min.", "BoltzTraP2, band interpolation and Boltzmann transport (15 atoms, 14 bands, 343 irreducible k-points): 9 s on 4 vCPUs (Intel Xeon).", "Together these used 4.2 vCPU-hours."]}}